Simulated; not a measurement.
{"formula": "Y3Mg2Ir2PtZn", "space_group": "Amm2", "property": "relaxed structure and formation energy", "method": {"name": "r²SCAN", "program": "our DFT code", "known_error": "On alloys and other crystals with few anions or none in our tests, it missed measured formation enthalpies by 0.05 eV per atom and volumes by 1.5% on average. Its competing phases and elements may have used one too. Put on one zero, their energies agreed within 0.13 meV per atom in nine of ten, but about one magnetic run in fifty ended in another state."}, "notes": ["A learned potential took the relaxation's first steps, and DFT finished it. No distortion of lower symmetry was looked for, except any that an order of spins or orbitals brings, so the crystal may be unstable against one.", "The values with spin–orbit coupling rest on a further run, with no atom moved. All the others leave it out. In our tests on six compounds, our DFT code and VASP differed by 0.01 eV per atom on average in the coupling's effect on the formation energy.", "The hull is built from a list of measured and predicted phases of these elements, in the same method. Most of those were relaxed by a learned potential and then loosely by DFT, which in a few left the potential's cell as it was.", "In our tests the cohesive energies of 22 transition metals missed by 0.4 eV per atom on average, and a compound carries its elements' errors in proportion.", "The states at the Fermi level are averaged over about 0.1 eV.", "A label such as Y1 counts that element's sites, in the structure's order.", "The formation energy is relative to hcp Y (ferromagnetic in r²SCAN, unlike the real metal; the moments lower that metal by about 40 meV per Y atom), hcp Mg, fcc Ir, fcc Pt and hcp Zn.", "Our list of phases has no other structure of this formula, so none was compared."], "values": {"formation_energy_eV_per_atom": -0.823, "energy_above_hull_meV_per_atom": 4, "cohesive_energy_eV_per_atom": 4.95, "band_gap_eV": 0.0, "states_at_fermi_level_per_eV_per_atom": 0.6, "unenhanced_sommerfeld_coefficient_mJ_per_K2_per_mol_of_atoms": 1.42, "density_g_per_cm3": 8.81, "volume_Å3_per_atom": 20.1, "magnetic_order": "none", "formation_energy_with_spin_orbit_eV_per_atom": -0.802, "band_gap_with_spin_orbit_eV": 0.0, "states_at_fermi_level_with_spin_orbit_per_eV_per_atom": 0.55, "dimensions_of_bonding": 3, "is_polar": true, "nearest_neighbours_Å": {"Mg–Pt": 2.68, "Pt–Zn": 2.68, "Ir–Zn": 2.76, "Y–Ir": 2.93}, "neighbours": {"Y1": "4 Ir at 2.94 Å, 2 Zn at 3.07 Å, 1 Pt at 3.11 Å, 4 Mg at 3.32 Å and 2 Y at 3.67 Å", "Y2": "4 Ir (2 at 2.93 and 2 at 3.00 Å), 1 Pt at 2.93 Å, 4 Mg (2 at 3.21 and 2 at 3.28 Å), 2 Zn at 3.23 Å and 1 Y at 3.67 Å", "Mg": "2 Pt at 2.68 Å, 2 Ir at 2.78 and 2.80 Å, 1 Mg at 3.07 Å, 1 Zn at 3.13 Å and 6 Y (2 at 3.21, 2 at 3.28 and 2 at 3.32 Å)", "Ir": "1 Zn at 2.76 Å, 2 Mg at 2.78 and 2.80 Å and 6 Y (2 at 2.93, 2 at 2.94 and 2 at 3.00 Å)", "Pt": "2 Zn at 2.68 Å, 4 Mg at 2.68 Å and 3 Y (2 at 2.93 and 1 at 3.11 Å)", "Zn": "2 Pt at 2.68 Å, 2 Ir at 2.76 Å, 6 Y (2 at 3.07 and 4 at 3.23 Å) and 2 Mg at 3.13 Å"}, "shortest_distances_of_other_pairs_Å": {"Ir–Ir": 3.97, "Pt–Pt": 3.97, "Zn–Zn": 3.97}, "lowest_mixture_of_other_formulas": [{"formula": "Y3Mg3Ir2Pt", "space_group": "P-62m", "share_of_atoms": 0.5, "formation_energy_eV_per_atom": -0.814, "structure_is_from": "OQMD"}, {"formula": "YIrZn", "space_group": "Pnma", "share_of_atoms": 0.333, "formation_energy_eV_per_atom": -0.75, "structure_is_by_analogy": true}, {"formula": "YMgPt", "space_group": "Pnma", "share_of_atoms": 0.167, "formation_energy_eV_per_atom": -1.016, "structure_is_from": "our own calculations"}], "energy_above_that_mixture_meV_per_atom": 4}, "structure": {"cell": {"a": 3.971, "b": 12.562, "c": 7.253}, "sites": [["Y", "2a", 0, 0, 0], ["Y", "4d", 0, 0.2017, 0.3671], ["Mg", "4e", 0.5, 0.1221, 0.7003], ["Ir", "4e", 0.5, 0.1667, 0.0763], ["Pt", "2a", 0, 0, 0.5708], ["Zn", "2b", 0.5, 0, 0.3234]], "relaxed_in": "r²SCAN", "before_relaxation": {"source": "a calculated one from the Open Quantum Materials Database", "space_group": "Amm2", "cell": {"a": 4.008, "b": 12.62, "c": 7.274}, "sites": [["Y", "2a", 0, 0, 0], ["Y", "4d", 0, 0.2025, 0.3675], ["Mg", "4e", 0.5, 0.1225, 0.7004], ["Ir", "4e", 0.5, 0.1669, 0.0763], ["Pt", "2a", 0, 0, 0.5733], ["Zn", "2b", 0.5, 0, 0.3241]]}}, "notes_on_the_results": {"notes": ["No lower state came from starting with parallel or opposed spins."]}, "run_times": {"relaxation_and_ground_state": ["The learned potential PET-MAD, first guess at the structure, which DFT may not use (9 atoms): 15 s on 4 vCPUs (Intel Xeon).", "Our DFT code, r²SCAN single point, 9 runs (9 atoms): from 9 s (180 k-points, light settings) to 42 s (480 k-points) on 4 vCPUs (AMD EPYC), summing to 3.8 min.", "Our DFT code, r²SCAN single point, 5 runs (spin-polarised, light settings): from 15 s (9 atoms, 180 k-points) to 25 s (18 atoms, 96 k-points) on 16 vCPUs (AMD EPYC), summing to 1.8 min.", "Our DFT code, r²SCAN relaxation (9 atoms, 224 k-points, 5 steps): 18 s on 16 vCPUs (AMD EPYC).", "Our DFT code, r²SCAN single point with band energies (9 atoms, 240 k-points, bands at 198 k-points): 13 s on 16 vCPUs (AMD EPYC).", "Our DFT code, r²SCAN single point with density of states (9 atoms, 128 k-points, 1,024-point k-mesh for the density of states): 12 s on 16 vCPUs (AMD EPYC).", "Our DFT code, r²SCAN+SOC single point with density of states (9 atoms, 128 k-points, 1,024-point k-mesh for the density of states): 44 s on 16 vCPUs (AMD EPYC).", "Together these used 68 vCPU-minutes."]}}